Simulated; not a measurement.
{"material": "amorphous Hf₅₅Al₂₅Si₁₃Ti₇ oxide", "family": "amorphous high-κ oxides", "design": {"base": "Hf", "second": "Al", "second_percent": 25, "third": "Si", "third_percent": 13, "fourth": "Ti", "fourth_percent": 7, "nitrogen": 0}, "nominal_atomic_percent": {"Al": 8.7, "Hf": 19.13, "O": 65.22, "Si": 4.52, "Ti": 2.43}, "method": "The learned potential PET-MAD-S 1.6 cooled 6 melts of about 99 atoms (starting temperature 3600 to 4300 K) at 80 to 96 K/ps, with its pressure corrected to DFT's, to 45% of their starting temperature, and then to 300 K in a few ps. r²SCAN+rVV10 then relaxed each glass's atoms and volume at 0 K. Springs kept the hot anions from pairing. So fast a quench leaves more disorder than a real glass has, and the composition may really crystallise or unmix. VASP then calculated the cells in r²SCAN+rVV10 at one k-point, without spin. A cell counts as relaxed if no force is over 0.15 eV/Å. A learned potential proposes how the ions follow a strain or a field, and directions in which it slides are pinned. That can leave one cell's modulus a fifth too high. The moduli are Voigt's averages, an upper bound. Neighbours are counted within 1.32 times the cation's usual distance to its three nearest anions, and their means are over the cations. The mean bond length averages each kind of bond's median. The formation energy is from the elements' crystals and molecules, whose runs had their own cutoff and k-meshes, with no correction. The electrons' responses are plain r²SCAN's. The spectrum is of independent electrons on a finer mesh, with the empty bands raised by HSE06's shift. Tauc's line is fitted where α is 30,000 to 200,000 per cm, and no gap is given where it ends well below the cells' lowest transitions. The index is at 633 nm, from ε∞ in a finite field, with that spectrum's dispersion.", "check_against_measurements": {"summary": "Against measurements on dense films and bulk glasses of oxides and oxynitrides, this method's mean error, and its root-mean-square error in a change, were: density 1% low and 5% (45 cases); Young's modulus 18% low and 21% (29 cases); index 1% high and 3% (34 cases); dielectric constant κ 3% low and 37% (76 cases); Tauc gap 13% low and 23% (31 cases, and 1 with no value). Over amorphous materials of all sorts, they were 1% high and 2% for 50 bond lengths, and 1% high and 13% for 53 coordination numbers. No formation energy or thermal conductivity was compared.", "properties": {"density": {"bar": "met", "least_change_taken_as_resolved": "12%"}, "Young's modulus": {"bar": "missed, with an error in a change of 21% (23% among films), against a bar of 11% and 64% for predicting no change", "least_change_taken_as_resolved": "26%"}, "refractive index": {"bar": "missed, with an error in a change of 4.1% among films, against a bar of 3.5% and 19% for predicting no change", "least_change_taken_as_resolved": "7%"}, "dielectric constant κ": {"bar": "missed, with an error in a change of 37% (45% among films), against a bar of 15% and 90% for predicting no change", "least_change_taken_as_resolved": "57%"}, "Tauc gap": {"bar": "missed, with an error in a change of 23%, against a bar of 9% and 39% for predicting no change", "least_change_taken_as_resolved": "26%"}, "mean bond length": {"bar": "missed, with an error in a change of 2.7% among films, against a bar of 2% and 22% for predicting no change", "least_change_taken_as_resolved": "4%"}, "mean coordination number": {"bar": "missed, with an error in a change of 13% (15% among films), against a bar of 10% and 69% for predicting no change", "least_change_taken_as_resolved": "17%"}}}, "density_g_per_cm3": {"mean": 6.857, "standard_error": 0.057, "cells": 6}, "youngs_modulus_gpa": {"mean": 134.154, "standard_error": 5.204, "cells": 6}, "refractive_index": {"mean": 1.949, "standard_error": 0.011, "cells": 4}, "static_dielectric_constant": {"mean": 14.728, "standard_error": 0.606, "cells": 4}, "tauc_gap_ev": {"mean": 4.445, "standard_error": 0.205, "cells": 4}, "mean_coordination": {"mean": 5.57, "standard_error": 0.036, "cells": 6}, "mean_bond_length_angstrom": {"mean": 1.989, "standard_error": 0.004, "cells": 6}, "formation_energy_ev_per_atom": {"mean": -3.463, "standard_error": 0.006, "cells": 6}, "reuss_lower_bound_on_youngs_modulus_gpa": 121.012, "neighbours": {"Al": {"O": {"number": 4.712, "median_distance_angstrom": 1.819}}, "Hf": {"O": {"number": 6.351, "median_distance_angstrom": 2.108}}, "O": {"Al": {"number": 0.631, "median_distance_angstrom": 1.819}, "Hf": {"number": 1.866, "median_distance_angstrom": 2.108}, "Si": {"number": 0.286, "median_distance_angstrom": 1.645}, "Ti": {"number": 0.188, "median_distance_angstrom": 1.904}}, "Si": {"O": {"number": 4.111, "median_distance_angstrom": 1.645}}, "Ti": {"O": {"number": 5.214, "median_distance_angstrom": 1.904}}}, "spectrum": {"note": "Near and below the gap it includes the defect states that so fast a quench leaves.", "photon_energy_ev": [3.4, 3.9, 4.4, 4.9, 5.4, 5.9, 6.4, 6.9, 7.4], "epsilon_2": [0.0, 0.0, 0.0, 0.059, 0.292, 0.748, 0.945, 1.606, 2.579]}, "notes_on_the_results": {"remarks": ["HSE06's highest filled and lowest empty levels at Γ, which may be a defect's, lie 4.81, 4.60, 4.77, 4.62 eV apart in the cells. It puts the six levels on each side of the gap 1.27 eV further apart, on average, than r²SCAN does.", "Tauc's line is fitted to the cells' mean r²SCAN spectrum of independent electrons, raised by that much, where α is 30,000 to 200,000 cm⁻¹. α first reaches 10,000 cm⁻¹ at 5.05 eV and 100,000 cm⁻¹ at 5.95 eV.", "The cells' own indices are 1.936, 1.950, 1.930, 1.979, and those cells' mean density is 6.829 g/cm³."]}, "run_times": ["melt and quench on the learned potential PET-MAD-S 1.6 (with VASP's single points, to correct its pressure), 6 runs (98 to 103 atoms): 6,176 to 6,814 s each on 4 vCPUs (AMD EPYC).", "r²SCAN+rVV10 relaxation in VASP, 6 runs (98 to 103 atoms): 300 to 1,279 s each on 16 vCPUs (AMD EPYC, Intel Xeon).", "r²SCAN response to a field in VASP, 4 runs (98 to 103 atoms): 1,317 to 3,556 s each on 16 vCPUs (AMD EPYC).", "r²SCAN+rVV10 force constants in VASP, 4 runs (98 to 103 atoms): 491 to 1,099 s each on 16 vCPUs (AMD EPYC, Intel Xeon).", "r²SCAN+rVV10 elastic constants in VASP, 6 runs (98 to 103 atoms): 1,276 to 3,622 s each on 16 vCPUs (AMD EPYC, Intel Xeon).", "HSE06 levels in VASP, 4 runs (98 to 103 atoms): 130 to 322 s each on 16 vCPUs (AMD EPYC, Intel Xeon).", "r²SCAN optical spectrum in VASP, 4 runs (98 to 103 atoms): 490 to 988 s each on 16 vCPUs (AMD EPYC, Intel Xeon)."]}